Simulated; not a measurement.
{"formula": "ScPd2Si2", "space_group": "I4/mmm", "property": "plasma frequency and Fermi velocity", "method": {"name": "r²SCAN", "program": "The DFT code and BoltzTraP2 26.3.1", "known_error": "In our tests on 28 metals, its plasma frequencies missed the measured ones by 13% in the median and were mostly too high, most of all in the magnets Fe and FeSn, at 1.7 and 2.6 times the measured."}, "notes": ["BoltzTraP2 interpolated the bands from 264 irreducible k-points. The sums over the Fermi surface are at 300 K, without spin–orbit coupling. The plasma frequency is Drude's, unscreened. All electrons are taken to have one mean free path λ, which isn't calculated. Correlations that make electrons heavier are left out."], "values": {"plasma_frequency_eV": 5.38, "rms_fermi_velocity_1e5_m_per_s": 5.93, "resistivity_times_mean_free_path_1e-16_ohm_m2": 10.6, "lowest_plasma_frequency_eV": 4.4, "highest_plasma_frequency_eV": 6.93, "resistivity_times_mean_free_path_along_best_axis_1e-16_ohm_m2": 7.03, "resistivity_times_mean_free_path_along_worst_axis_1e-16_ohm_m2": 14.3}, "structure": {"cell": {"a": 3.992, "c": 10.04}, "sites": [["Sc", "2a", 0, 0, 0], ["Pd", "4d", 0, 0.5, 0.25], ["Si", "4e", 0, 0, 0.3875]], "relaxed_in": "r²SCAN", "starting_structure": "a calculated one, made by putting other elements into a structure from the Materials Project or the Crystallography Open Database and relaxing it with the learned potential PET-OMat"}, "ground_state": {"method": "r²SCAN", "program": "dft", "energy_above_hull_meV_per_atom": 0, "magnetic_order": "none"}, "notes_on_the_results": {"notes": ["The plasma frequency is 4.40 eV in the ab plane and 6.93 along c, with a root mean square of 5.38. On their own k-mesh, these sums have 0.50 states per eV and atom at the Fermi level.", "The resistivity times λ is 14.3 × 10⁻¹⁶ Ω m² in the ab plane and 7.03 along c, with a harmonic mean of 10.6."]}, "run_times": {"this_property": ["r²SCAN single point with band energies, 3 runs (5 atoms, 576 k-points): from 8 s (bands at 89 k-points) to 15 s (bands at 264 k-points) on 4 vCPUs, summing to 37 s.", "BoltzTraP2, band interpolation and Boltzmann transport, 2 runs (5 atoms, 3 bands): 7 s (264 irreducible k-points) and 8 s (89 irreducible k-points) on 4 vCPUs (AMD EPYC).", "Together these used 3.5 vCPU-minutes."]}}